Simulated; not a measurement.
{"formula": "Na2FeSn(PO4)3", "space_group": "C2", "property": "electric field gradients and quadrupole couplings", "method": {"name": "r²SCAN+U (U = 2.5 eV on Fe)", "program": "dft", "known_error": "In our tests on 74 crystals, none a known magnet or with a U, 83 quadrupole couplings lay typically 10% from the measured ones, but small ones can be far off, and in four salts with nearly degenerate d orbitals Fe's Mössbauer splittings were mostly 1.6 to 3 times too large."}, "notes": ["The gradients are for atoms at rest. Vzz is the tensor's principal value of largest size. A coupling is the size of eQVzz/h, for the isotope's tabulated quadrupole moment Q (Stone, IAEA, INDC(NDS)-0833, 2021). A site's number counts its element's sites in the structure's order.", "Spin–orbit coupling is left out, which can move the gradients at and beside Sn. In our tests it moved some heavy elements' by next to nothing, and Bi's in Bi₂Se₃ by over half.", "The gradients are those of the magnetic state, whose order, uneven filling of the orbitals or slight distortion can give a site a gradient or an asymmetry that the structure's symmetry forbids. Where it makes a site's atoms differ, the largest is given. An NQR line leaves out the hyperfine field of that order, which would split it.", "The remaining notes are on the crystal's structure and ground state.", "In our tests on oxides, the gap in r²SCAN with a U missed measured ones by 0.5 eV on average, and was about as often too wide as too narrow.", "r²SCAN+U can choose the wrong magnetic order, or give one to a crystal that really has none."], "structure": {"cell": {"a": 15.083, "b": 8.716, "c": 8.894, "beta": 124.87}, "sites": [["Na", "4c", 0.1816, 0, -0.0075], ["Na", "4c", 0.2331, 0.6741, 0.24], ["Fe", "4c", 0.099, 0.6784, 0.7984], ["Sn", "4c", 0.1095, 0.1832, 0.3204], ["P", "2a", 0, 0.8883, 0], ["P", "2b", 0, 0.9733, 0.5], ["P", "4c", 0.1472, 0.3317, 0.0048], ["P", "4c", 0.149, 0.5314, 0.514], ["O", "4c", 0.0402, 0.5888, 0.3543], ["O", "4c", 0.0465, 0.2504, 0.844], ["O", "4c", 0.0682, 0.8783, 0.675], ["O", "4c", 0.0783, 0.9908, 0.1669], ["O", "4c", 0.0742, 0.7912, 0.9739], ["O", "4c", 0.0811, 0.0754, 0.4926], ["O", "4c", 0.1564, 0.3049, 0.1838], ["O", "4c", 0.1507, 0.5051, 0.9851], ["O", "4c", 0.1576, 0.3555, 0.5065], ["O", "4c", 0.1699, 0.5673, 0.6997], ["O", "4c", 0.236, 0.6074, 0.4981], ["O", "4c", 0.2417, 0.2586, 0.009]], "relaxed_in": "r²SCAN+U (U = 2.5 eV on Fe)", "starting_structure": "a calculated one from the Materials Project"}, "values": {"sites": {"Na1": {"Vzz_1e21_V_per_m2": -1.18, "asymmetry": 0.14, "Vzz_axis": "at 20° to its shortest bond (to O)", "isotope": "23Na", "quadrupole_coupling_size_MHz": 2.96, "highest_NQR_line_MHz": 1.49}, "Na2": {"Vzz_1e21_V_per_m2": -1.2, "asymmetry": 0.35, "Vzz_axis": "at 36° to its shortest bond (to O)", "isotope": "23Na", "quadrupole_coupling_size_MHz": 3.01, "highest_NQR_line_MHz": 1.54}, "Fe": {"Vzz_1e21_V_per_m2": 2.09, "asymmetry": 0.2}, "Sn": {"Vzz_1e21_V_per_m2": 1.04, "asymmetry": 0.79}, "P1": {"Vzz_1e21_V_per_m2": 2.18, "asymmetry": 0.77}, "P2": {"Vzz_1e21_V_per_m2": -0.67, "asymmetry": 0.73}, "P3": {"Vzz_1e21_V_per_m2": 1.74, "asymmetry": 0.52}, "P4": {"Vzz_1e21_V_per_m2": 0.78, "asymmetry": 0.7}, "O1": {"Vzz_1e21_V_per_m2": 10.4, "asymmetry": 0.11, "isotope": "17O", "quadrupole_coupling_size_MHz": 6.43, "highest_NQR_line_MHz": 1.92}, "O2": {"Vzz_1e21_V_per_m2": 12.3, "asymmetry": 0.13, "isotope": "17O", "quadrupole_coupling_size_MHz": 7.63, "highest_NQR_line_MHz": 2.28}, "O3": {"Vzz_1e21_V_per_m2": 9.96, "asymmetry": 0.33, "isotope": "17O", "quadrupole_coupling_size_MHz": 6.17, "highest_NQR_line_MHz": 1.81}, "O4": {"Vzz_1e21_V_per_m2": 11.8, "asymmetry": 0.11, "isotope": "17O", "quadrupole_coupling_size_MHz": 7.31, "highest_NQR_line_MHz": 2.19}, "O5": {"Vzz_1e21_V_per_m2": 9.81, "asymmetry": 0.17, "isotope": "17O", "quadrupole_coupling_size_MHz": 6.07, "highest_NQR_line_MHz": 1.81}, "O6": {"Vzz_1e21_V_per_m2": 11.6, "asymmetry": 0.42, "isotope": "17O", "quadrupole_coupling_size_MHz": 7.17, "highest_NQR_line_MHz": 2.08}, "O7": {"Vzz_1e21_V_per_m2": 12.0, "asymmetry": 0.2, "isotope": "17O", "quadrupole_coupling_size_MHz": 7.45, "highest_NQR_line_MHz": 2.22}, "O8": {"Vzz_1e21_V_per_m2": 9.73, "asymmetry": 0.31, "isotope": "17O", "quadrupole_coupling_size_MHz": 6.02, "highest_NQR_line_MHz": 1.78}, "O9": {"Vzz_1e21_V_per_m2": 11.2, "asymmetry": 0.49, "isotope": "17O", "quadrupole_coupling_size_MHz": 6.94, "highest_NQR_line_MHz": 2.0}, "O10": {"Vzz_1e21_V_per_m2": 9.56, "asymmetry": 0.41, "isotope": "17O", "quadrupole_coupling_size_MHz": 5.92, "highest_NQR_line_MHz": 1.72}, "O11": {"Vzz_1e21_V_per_m2": 11.0, "asymmetry": 0.52, "isotope": "17O", "quadrupole_coupling_size_MHz": 6.8, "highest_NQR_line_MHz": 1.95}, "O12": {"Vzz_1e21_V_per_m2": 9.55, "asymmetry": 0.18, "isotope": "17O", "quadrupole_coupling_size_MHz": 5.91, "highest_NQR_line_MHz": 1.76}}}, "ground_state": {"method": "r²SCAN+U", "program": "dft", "energy_above_hull_meV_per_atom": 2, "magnetic_order": "antiferromagnetic"}, "run_times": {"this_property": ["r²SCAN+U single point with electric field gradients (38 atoms, 96 k-points, spin-polarised): 3.5 min on 16 vCPUs (Intel Xeon)."]}}